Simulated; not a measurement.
{"formula": "KPdPaSe3", "space_group": "Cmcm", "property": "Bader charges", "method": {"name": "r²SCAN+rVV10, with Bader's analysis of the density", "program": "our DFT code", "known_error": "In our tests on over 100 crystals, our DFT code's and VASP's mean charges of an element differed by 0.01 e in the median, and by about 0.3 e at most, in perchlorates, where our DFT code's match a calculation with all the electrons."}, "notes": ["Sites are numbered by element in the order of the structure's list, and are given only where an element's atoms differ by 0.05 e or more.", "A Bader charge is not an oxidation state: in a salt it's usually smaller, and in an alloy it also counts how the atoms share the space.", "Our own script averages the atoms' charges, and gives any maximum of the density on a bond between two like atoms of a non-metal or metalloid to those atoms.", "The values leave out spin–orbit coupling.", "The remaining notes are on the crystal's structure and ground state.", "Few compounds of Pa have been made, so a missing competing phase is likelier than usual.", "With spin–orbit coupling a gap in r²SCAN+rVV10 is usually too narrow, so it needn't be nearer the real one than the gap without."], "caution": "The crystal's structure or ground state is in some doubt; see the notes after the results.", "structure": {"cell": {"a": 4.096, "b": 14.359, "c": 10.42}, "sites": [["K", "4c", 0, 0.25, 0.25], ["Pd", "4c", 0, 0.5336, 0.25], ["Pa", "4a", 0, 0, 0], ["Se", "4c", 0, 0.9275, 0.25], ["Se", "8f", 0, 0.3685, 0.5481]], "relaxed_in": "r²SCAN+rVV10", "starting_structure": "a calculated one from the Alexandria database"}, "values": {"mean_charges_e": {"K": 0.82, "Pd": -0.19, "Pa": 2.08, "Se": -0.9}, "charges_of_unlike_sites_e": {"Se1": -0.84, "Se2": -0.94}, "mean_basin_volumes_Å3": {"K": 20.5, "Pd": 20.4, "Pa": 19.8, "Se": 30.9}}, "ground_state": {"method": "r²SCAN+rVV10", "program": "our DFT code", "energy_above_hull_meV_per_atom": 0, "magnetic_order": "none"}, "notes_on_the_results": {"notes": ["The remaining notes are on the crystal's structure and ground state.", "At its size, the gap in r²SCAN+rVV10 is typically 20 to 40% too narrow, by our tests, and can be under half the real one."]}, "run_times": {"this_property": ["Our DFT code, r²SCAN+rVV10 single point with Bader charges (12 atoms, 144 k-points): 49 s on 4 vCPUs (Intel Xeon)."]}}